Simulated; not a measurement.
{"formula": "LiSr2TcO6", "space_group": "P2_1/c", "property": "relaxed structure and formation energy", "method": {"name": "r²SCAN", "program": "dft", "known_error": "On oxides and halides in our tests, it missed measured formation enthalpies by 0.07 eV per atom and volumes by 1% on average. Its competing phases and elements may have used any of our builds. Put on one zero, their energies agreed within 0.13 meV per atom in nine of ten, but about one magnetic run in fifty ended in another state."}, "notes": ["The hull is built from a list of measured and predicted phases of these elements, in the same method. Most of those were relaxed by a learned potential and then loosely by DFT, which in a few left the potential's cell as it was.", "In our tests the cohesive energies of 22 transition metals missed by 0.4 eV per atom on average, and a compound carries its elements' errors in proportion.", "The density takes Tc's mass number as 98.", "A label such as O1 counts that element's sites, in the structure's order.", "The formation energy is relative to bcc Li, fcc Sr (ferromagnetic in r²SCAN, unlike the real metal; the moments lower that metal by about 8 meV per Sr atom), hcp Tc and O₂ molecules.", "Technetium has no stable isotope, so this crystal is radioactive.", "The gap in r²SCAN is typically 20 to 30% too narrow, by our tests."], "values": {"formation_energy_eV_per_atom": -2.391, "energy_above_hull_meV_per_atom": 0, "cohesive_energy_eV_per_atom": 5.24, "band_gap_eV": 1.44, "gap_is_direct": true, "least_direct_gap_eV": 1.44, "density_g_per_cm3": 5.17, "volume_Å3_per_atom": 12.07, "magnetic_order": "none", "dimensions_of_bonding": 3, "is_polar": false, "nearest_neighbours_Å": {"Tc–O": 1.87, "Li–O": 2.08, "Sr–O": 2.54}, "neighbours": {"Li": "6 O (2 at 2.08 and 4 at 2.09 Å) [LiO₆ octahedron]", "Sr": "12 O at 2.54 to 3.08 Å [distorted SrO₁₂ cuboctahedron]", "Tc": "6 O at 1.87 Å [TcO₆ octahedron]", "O1": "1 Tc at 1.87 Å, 1 Li at 2.08 Å and 4 Sr at 2.54 to 3.04 Å", "O2": "1 Tc at 1.87 Å, 1 Li at 2.09 Å and 4 Sr at 2.56 to 3.08 Å", "O3": "1 Tc at 1.87 Å, 1 Li at 2.09 Å and 4 Sr at 2.57 to 3.08 Å"}, "shortest_distances_of_other_pairs_Å": {"Li–Sr": 3.31, "Sr–Tc": 3.32, "Sr–Sr": 3.91, "Li–Tc": 3.91}, "lowest_mixture_of_other_formulas": [{"formula": "Sr11Tc4O24", "space_group": "I4_1/a", "share_of_atoms": 0.624, "formation_energy_eV_per_atom": -2.546, "structure_is_by_analogy": true}, {"formula": "Li5TcO6", "space_group": "C2/m", "share_of_atoms": 0.24, "formation_energy_eV_per_atom": -1.986, "structure_is_by_analogy": true}, {"formula": "SrTc2O8", "space_group": "R-3", "share_of_atoms": 0.088, "formation_energy_eV_per_atom": -1.967, "structure_is_from": "Alexandria"}, {"formula": "SrO2", "space_group": "C2/c", "share_of_atoms": 0.048, "formation_energy_eV_per_atom": -2.097, "structure_is_from": "OQMD"}], "energy_above_that_mixture_meV_per_atom": -52}, "structure": {"cell": {"a": 5.572, "b": 5.535, "c": 9.603, "beta": 125.4}, "sites": [["Li", "2a", 0, 0, 0], ["Sr", "4e", 0.2512, 0.0165, 0.7492], ["Tc", "2d", 0.5, 0, 0.5], ["O", "4e", 0.2159, 0.0043, 0.2636], ["O", "4e", 0.2691, 0.7166, 0.0247], ["O", "4e", 0.3103, 0.2417, 0.0246]], "relaxed_in": "r²SCAN", "before_relaxation": {"source": "a calculated one from the Alexandria database", "space_group": "P2_1/c", "cell": {"a": 5.642, "b": 5.662, "c": 9.73, "beta": 125.36}, "sites": [["Li", "2a", 0, 0, 0], ["Sr", "4e", 0.2534, 0.0308, 0.749], ["Tc", "2d", 0.5, 0, 0.5], ["O", "4e", 0.2066, 0.0101, 0.2638], ["O", "4e", 0.2646, 0.7051, 0.0292], ["O", "4e", 0.3278, 0.2339, 0.0307]]}}, "notes_on_the_results": {"notes": ["DFT reaches this structure both by itself and after a learned potential has taken the relaxation's first steps. No distortion of lower symmetry was looked for, except any that an order of spins or orbitals brings, so the crystal may be unstable against one.", "Through its 6 O, Li shares faces with 8 Sr, and corners with 6 Tc. Through its 12 O, Sr shares faces with 4 Li, 6 Sr and 4 Tc, and corners with 12 Sr. Through its 6 O, Tc shares faces with 8 Sr, and corners with 6 Li.", "The SrO₂ in the mixture lies 9 meV per atom below a measured form, which is in space group I4/mmm (COD 1010114).", "Another structure of this formula, one from our own calculations in space group I4/m, is level with the crystal, and has nearly the same volume.", "The relaxed crystal is itself among the listed phases, one from Alexandria.", "No moments survive from a start with parallel spins.", "The band gap is direct, at Γ. The valence bands are as high at a point near k = (0.01, 0, 0.32), to within 0.01 eV. Here k is in the reciprocal axes of the conventional cell."]}, "run_times": {"relaxation_and_ground_state": ["The learned potential PET-MAD, first guess at the structure, which DFT may not use (20 atoms): 8 s on 4 vCPUs (AMD EPYC).", "r²SCAN single point, 2 runs (20 atoms, 36 k-points, spin-polarised): 18 to 19 s each on 4 vCPUs (Intel Xeon).", "r²SCAN single point (20 atoms, 150 k-points): 12 s on 16 vCPUs (Intel Xeon).", "r²SCAN relaxation (20 atoms, 36 k-points, 8 steps): 10 s on 16 vCPUs (Intel Xeon).", "r²SCAN relaxation (20 atoms, 24 k-points, 5 steps): 13 s on 4 vCPUs (Intel Xeon).", "r²SCAN single point with band energies, 2 runs (20 atoms, 36 k-points): 10 s (bands at 46 k-points) and 20 s (bands at 92 k-points) on 16 vCPUs (Intel Xeon).", "r²SCAN single point with band energies (20 atoms, 36 k-points, bands at 10 k-points): 15 s on 4 vCPUs (Intel Xeon).", "Together these used 19 vCPU-minutes."]}}